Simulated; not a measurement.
{"formula": "VFe4Pd5", "space_group": "P4/mmm", "property": "altermagnetism and spin splitting", "method": {"name": "r²SCAN", "program": "dft", "known_error": "Its classing of a given order agreed with a second analysis for all 137 antiferromagnets in our tests, so it is as sure as the calculated order and structure."}, "notes": ["These values belong to the calculated collinear order, which may well not be the real one, and another order would have others.", "The remaining notes are on the crystal's structure and ground state.", "r²SCAN puts the magnetic metals Cr, Fe and Co too low in energy beside many of their compounds, so one that has been made can seem unstable, most of all where that element is among its competing phases.", "r²SCAN can give a metal moments that are too large, or that the real one lacks, and can choose the wrong order."], "caution": "The crystal's structure or ground state is in some doubt; see the notes after the results.", "values": {"is_altermagnet": false, "largest_spin_moment_within_a_sphere_μB": 3.26}, "structure": {"cell": {"a": 2.698, "c": 18.863}, "sites": [["V", "1a", 0, 0, 0], ["Fe", "2g", 0, 0, 0.2019], ["Fe", "2g", 0, 0, 0.4006], ["Pd", "1d", 0.5, 0.5, 0.5], ["Pd", "2h", 0.5, 0.5, 0.1003], ["Pd", "2h", 0.5, 0.5, 0.3012]], "relaxed_in": "r²SCAN", "starting_structure": "a calculated one from the Alexandria database"}, "ground_state": {"method": "r²SCAN", "program": "dft", "energy_above_hull_meV_per_atom": 57, "magnetic_order": "antiferromagnetic", "kind_of_order_is_decided_in_this_method": false}, "notes_on_the_results": {"notes": ["In the calculated order, spins are parallel out to 7.50 Å, and opposed in all of the Fe1–Fe1 pairs at 7.61 Å and in none at 7.63 Å. An element's sites are numbered as they come in the structure. The real crystal's pattern can be another.", "It isn't an altermagnet, since a translation takes one spin's atoms to the other's, which makes the two spins' bands the same at every k-point. None of the orders that were searched is one.", "The remaining notes are on the crystal's structure and ground state.", "The magnetic order is undecided, since the lowest states are too close to rank with confidence."]}}